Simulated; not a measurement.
{"formula": "FeSi", "space_group": "Pm-3m", "property": "phonon-limited electrical resistivity", "method": {"name": "Harmonic phonons and their coupling to the electrons by linear response in r²SCAN, without spin–orbit coupling, and then the Boltzmann equation, whose result our own script scales to the converged plasma energy", "program": "dft", "known_error": "In our tests it gave 0.35 to 1.6 times the measured resistivities of 37 compounds, and typically 0.85 times."}, "notes": ["The mesh of phonons stands for a supercell 12 Å wide. The electrons' smearing of 0.4 eV, with which the phonons were calculated, can hide a weak charge-density wave. For the sums over the Fermi surface, the phonons and their coupling were interpolated onto a much denser mesh.", "The wire is a square one along an edge of the cubic cell, whose walls scatter every electron diffusely. Wires in other directions may differ: in our two tests on cubic metals, they gave up to 7% more in NiAl, and about twice as much in ReO₃.", "In our tests on 20 superconductors, λ in r²SCAN was typically 1.5 times the value inferred from experiment.", "The remaining notes are on the crystal's structure and ground state.", "r²SCAN puts the magnetic metals Cr, Fe and Co too low in energy beside many of their compounds, so one that has been made can seem unstable, most of all where that element is among its competing phases."], "caution": "Some of these results are doubtful; see the notes after them.", "structure": {"cell": {"a": 2.727}, "sites": [["Fe", "1a", 0, 0, 0], ["Si", "1b", 0.5, 0.5, 0.5]], "relaxed_in": "r²SCAN", "starting_structure": "a calculated one from the Materials Cloud three-dimensional crystals database, as copied in the data set Massive Atomic Diversity"}, "values": {"resistivity_300K_microohm_cm": 12, "resistivity_rise_300K_percent_per_K": 0.38, "resistivity_77K_microohm_cm": 1.9, "resistivity_of_8nm_wire_along_best_of_three_axes_300K_microohm_cm": 86, "current_weighted_mean_free_path_300K_nm": 69, "drude_lifetime_300K_fs": 79, "electronic_thermal_conductivity_by_wiedemann_franz_300K_W_per_m_K": 59, "plasma_energy_eV": 2.2, "root_mean_square_fermi_speed_1e6_m_per_s": 0.6, "states_of_both_spins_at_fermi_level_per_eV_per_atom": 0.05, "electron_phonon_coupling_lambda": 0.06, "transport_electron_phonon_coupling": 0.07, "phonon_energy_below_which_half_of_the_transport_coupling_lies_meV": 15, "phonon_energy_below_which_half_of_the_resistivity_at_77K_lies_meV": 13}, "ground_state": {"method": "r²SCAN", "program": "dft", "energy_above_hull_meV_per_atom": 7, "magnetic_order": "none"}, "notes_on_the_results": {"notes": ["The ground state is a semimetal, whose bands overlap by under 0.5 eV, so the values depend strongly on where the functional puts the bands' edges. Two such crystals that we compared with measurements got only about a third of their measured resistivities.", "The density of states is averaged over much less than 0.1 eV, and a mean over that range differs from it.", "In μΩ cm, the resistivity is 1207 times the transport coupling, λ_tr, over the square of the plasma energy in eV, times 0.93 for how fully 300 K excites the phonons, and times 0.80 for the rest: the current favours the states that scatter least, and the bands change within kT of the Fermi level. The rise with temperature and the value at 77 K are by Ziman's formula, which at 77 K lay 10 to 80% above the full Boltzmann equation in our tests.", "The mean free path isn't scaled to the converged plasma energy, and its convergence with the mesh for the Fermi surface wasn't checked. With an eighth of the points on the mesh for the Fermi surface, the resistivity comes out 21% higher, and the wire's differs by 1%. The density of states on the mesh for the Fermi surface is 5% below the converged one, so λ is probably about as much too low. The figure that is given for the states at the Fermi level is the converged one, and not the mesh's. The phonons' own mesh wasn't refined. At q = (0.5, 0, 0) and q = (0.5, 0.5, 0) in the reciprocal axes of the cell that is given, where a distortion would double the primitive cell, the phonons are merely interpolated, so an instability there could be missed.", "The remaining notes are on the crystal's structure and ground state.", "The crystal lies 7 meV per atom above another structure of this formula, one from the Materials Project in space group P2_13."]}, "run_times": {"this_property": ["r²SCAN single point (2 atoms, 500 k-points): 4 s on 4 vCPUs (AMD EPYC).", "r²SCAN relaxation, 2 runs (2 atoms, 4 steps): 7 s (4,394 k-points) and 9 s (9,826 k-points) on 4 vCPUs (AMD EPYC).", "r²SCAN DFPT electron–phonon coupling with its ground state, Boltzmann resistivity and Eliashberg equations (2 atoms, 1,458 k-points, 54-point q-mesh, 35,152-point fine k- and q-mesh): 3.3 min on 16 vCPUs (AMD EPYC).", "Together these used 55 vCPU-minutes."]}}